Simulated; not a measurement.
{"formula": "K3TaTeSe3", "space_group": "R3m", "property": "relaxed structure and formation energy", "method": {"name": "r²SCAN+rVV10", "program": "our DFT code"}, "notes": ["A learned potential took the relaxation's first steps, and DFT finished it. No distortion of lower symmetry was looked for, except any that an order of spins or orbitals brings, so the crystal may be unstable against one.", "The values with spin–orbit coupling rest on a further run, with no atom moved. All the others leave it out.", "The hull is built from a list of measured and predicted phases of these elements, in the same method. Most of those were relaxed by a learned potential and then loosely by DFT, which in a few left the potential's cell as it was.", "In our tests the cohesive energies of 22 transition metals missed by 0.4 eV per atom on average, and a compound carries its elements' errors in proportion.", "The formation energy is relative to bcc K, bcc Ta, trigonal Te and trigonal Se.", "Our list of phases has no other structure of this formula, so none was compared.", "The gap in r²SCAN+rVV10 is typically 20 to 30% too narrow, by our tests.", "With spin–orbit coupling a gap in r²SCAN+rVV10 is usually too narrow, so it needn't be nearer the real one than the gap without."], "structure": {"cell": {"a": 10.882, "c": 7.75}, "sites": [["K", "9b", 0.1498, 0.8502, 0], ["Ta", "3a", 0, 0, 0.6227], ["Te", "3a", 0, 0, 0.2773], ["Se", "9b", 0.2146, 0.7854, 0.3972]], "relaxed_in": "r²SCAN+rVV10", "before_relaxation": {"source": "a calculated one from the Open Quantum Materials Database", "space_group": "R3m", "cell": {"a": 11.137, "c": 7.867}, "sites": [["K", "9b", 0.1494, 0.8506, 0], ["Ta", "3a", 0, 0, 0.6213], ["Te", "3a", 0, 0, 0.2785], ["Se", "9b", 0.2164, 0.7836, 0.3949]]}}, "values": {"formation_energy_eV_per_atom": -1.215, "energy_above_hull_meV_per_atom": 3, "cohesive_energy_eV_per_atom": 3.93, "band_gap_eV": 2.23, "gap_is_direct": true, "least_direct_gap_eV": 2.23, "density_g_per_cm3": 4.15, "volume_Å3_per_atom": 33.11, "magnetic_order": "none", "formation_energy_with_spin_orbit_eV_per_atom": -1.213, "band_gap_with_spin_orbit_eV": 2.08, "least_direct_gap_with_spin_orbit_eV": 2.08, "dimensions_of_bonding": 3, "is_polar": true, "nearest_neighbours_Å": {"Ta–Se": 2.39, "Ta–Te": 2.68, "K–Se": 3.31}, "neighbours": {"K": "5 Se (1 at 3.31, 2 at 3.32 and 2 at 3.82 Å) and 2 Te at 3.49 and 3.55 Å", "Ta": "3 Se at 2.39 Å and 1 Te at 2.68 Å [TaSe₃Te tetrahedron]", "Te": "1 Ta at 2.68 Å and 6 K (3 at 3.49 and 3 at 3.55 Å)", "Se": "1 Ta at 2.39 Å and 5 K (1 at 3.31, 2 at 3.32 and 2 at 3.82 Å)"}, "lowest_mixture_of_other_formulas": [{"formula": "K3TaSe4", "space_group": "Cmc2_1", "share_of_atoms": 0.75, "formation_energy_eV_per_atom": -1.31, "structure_is_from": "our own calculations"}, {"formula": "K3TaTe4", "space_group": "Pnma", "share_of_atoms": 0.25, "formation_energy_eV_per_atom": -0.943, "structure_is_by_analogy": true}], "energy_above_that_mixture_meV_per_atom": 3}, "repeats": [{"of": "relaxation and ground state", "report": ["VASP relaxed K₃TaTeSe₃ again in r²SCAN+rVV10, from our DFT code's structure but with its own starting spins, with VASP's own PAW files and energies of the elements. Our DFT code's values are in brackets.", "It has space group R3m, with a = 10.890 Å (10.882 Å), c = 7.747 Å (7.750 Å), and no atom shifted by more than 0.002 Å within the cell.", "Formation energy: −1.218 eV per atom (−1.215).", "Volume: 33.15 Å³ per atom (33.11).", "Gap: 2.23 eV (2.23)."], "run_times": {"this_calculation": ["The learned potential PET-OMat, finite-difference Hessian to precondition DFT's relaxation (8 atoms): 9 s on 4 vCPUs (AMD EPYC)."]}}], "notes_on_the_results": {"notes": ["The relaxed crystal is itself among the listed phases, one from OQMD.", "No moments survive from a start with parallel spins.", "The band gap is direct, at the zone-boundary point k = (0, 1, 0.5). Here k is in the reciprocal axes of the conventional cell."], "on_the_method": {"known_error": "On compounds with a large volume per atom in our tests, it missed measured formation enthalpies by 0.06 eV per atom and volumes by 1.7% on average. Its competing phases and elements may have used any of our builds. Put on one zero, their energies agreed within 0.13 meV per atom in nine of ten, but about one magnetic run in fifty ended in another state."}}, "run_times": {"relaxation_and_ground_state": ["The learned potential PET-MAD, first guess at the structure, which DFT may not use (8 atoms): 16 s on 4 vCPUs (Intel Xeon).", "Our DFT code, r²SCAN+rVV10 single point, 3 runs (8 atoms): from 12 s (3×3×3 k-mesh) to 19 s (175 k-points) on 4 vCPUs (Intel Xeon), summing to 47 s.", "Our DFT code, r²SCAN+rVV10 relaxation (8 atoms, 54 k-points, 6 steps): 21 s on 4 vCPUs (Intel Xeon).", "Our DFT code, r²SCAN+rVV10 single point with band energies, 2 runs (8 atoms, 54 k-points): 10 s (bands at 3 k-points) and 16 s (bands at 33 k-points) on 4 vCPUs (Intel Xeon).", "Our DFT code, r²SCAN+rVV10+SOC single point with band energies, 2 runs (8 atoms, 3×3×3 k-mesh): 5 s (with a search for the band edges over many further k-points) and 6 s (bands at 10 k-points) on 16 vCPUs (AMD EPYC).", "Together these used 10 vCPU-minutes."]}}